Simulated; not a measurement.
{"formula": "Pd8AlSn2", "space_group": "Immm", "property": "optical response and colour of a metal", "method": {"name": "r²SCAN", "program": "dft", "known_error": "In our tests on 21 metals, its reflectance near 633 nm missed the measured one by 4 percentage points in the median, but by 19 to 28 in copper, TiN and AuAl₂, and in an earlier test by 38 in VN."}, "notes": ["The spectrum is that of independent particles, without local fields or spin–orbit coupling. The free electrons' damping isn't calculated, but taken as 0.1 eV. The transitions between bands are smeared by 0.1 eV, and their lifetimes, which would smooth peaks and dips, are left out.", "A reflectance is a flat surface's at normal incidence, and the colour is that of its mirror reflection in daylight. They and ε are means over polarisations. The film is free-standing and has that mean ε, and the sunlight is AM1.5G. The sphere is far smaller than the wavelength, and a value for a range is a mean over photon energy.", "The lowest plasmon is taken as the first energy at which ε₁ rises through zero with an ε₂ under 2, or under 5 if that zero is sharp."], "structure": {"cell": {"a": 4.1, "b": 7.33, "c": 11.882}, "sites": [["Pd", "4g", 0, 0.2901, 0], ["Pd", "4i", 0, 0, 0.1437], ["Pd", "8l", 0, 0.2379, 0.341], ["Al", "2b", 0, 0.5, 0.5], ["Sn", "4j", 0.5, 0, 0.3182]], "relaxed_in": "r²SCAN", "starting_structure": "a calculated one from the Alexandria database"}, "values": {"unscreened_plasma_energy_of_free_electrons_eV": 5.13, "least_unscreened_plasma_energy_over_polarisations_eV": 4.72, "polarisation_of_plasmon_and_onset": "along b", "lowest_plasmon_eV": null, "interband_onset_eV": null, "reflectance_percent": {"450 nm": 58, "550 nm": 61, "633 nm": 62, "650 nm": 62}, "permittivity_at_633_nm": {"ε1": -7.6, "ε2": 19}, "interband_ε2": {"0.5 eV": 41, "0.75 eV": 37, "1 eV": 38, "1.25 eV": 33, "1.5 eV": 25, "2 eV": 18, "3 eV": 8.8, "5 eV": 5.6}, "plasmonic_quality_−ε1/ε2_at_633_nm": 0.4, "colour_CIELAB": {"L*": 82, "a*": 0, "b*": 3, "C*": 3}, "sunlight_absorbed_by_an_opaque_piece_percent": 35, "daylight_through_a_10_nm_film_percent": 25, "width_of_hyperbolic_range_eV": 0.0, "absorption_of_a_small_sphere_in_water_um2_per_um3": {"400 to 700 nm": 20, "700 to 1350 nm": 4.5}, "mean_interband_ε2_from_800_to_2500_nm": 34}, "ground_state": {"method": "r²SCAN", "program": "dft", "energy_above_hull_meV_per_atom": 58, "magnetic_order": "none"}, "notes_on_the_results": {"notes": ["The free electrons' plasma energy is 5.13 eV (4.7 along a, 5.7 along b and 4.9 along c). The plasmon is given for light polarised along b, where the crystal conducts best. That polarisation's ε₁ first rises through zero at 4.90 eV, but with an ε₂ of 5.7 that is too damped to count as a plasmon. That polarisation has no plasmon up to 24 eV.", "For light polarised along b, the ε₂ of the transitions between bands is already over 1 at 0.3 eV, the lowest energy that is looked at, so no onset is given.", "At 633 nm, depending on the polarisation, it reflects 62% along a, 63% along b and 61% along c, a contrast of 2 points.", "The absorption of a small sphere of it in water has no strong, clear peak between 0.5 and 5 eV, but rises to 66 μm² per μm³ by 5 eV. The sphere's plasmon needs ε₁ near −3.5 and a small ε₂.", "From 5.86 eV to 7.43 eV, ε₁ is negative for one polarisation and positive for another, and that is the widest of several such stretches. But to count as hyperbolic it has to be larger in size than ε₂ in both, and no such range is 0.05 eV wide. Within that stretch it comes nearest at 6.96 eV, where ε is 0.36 + 3.8i along a, −0.24 + 4.2i along b and 0.16 + 4.1i along c."]}, "run_times": {"this_property": ["r²SCAN single point with independent-particle optics (11 atoms, 432 k-points, 183 bands, k·p interpolation between the k-points): 3.2 min on 4 vCPUs (AMD EPYC)."]}}